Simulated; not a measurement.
{"material": "amorphous SiO₂/largely crystalline HfO₂ with an oxide layer of 50% Ga and 50% Po", "family": "dipole layers between amorphous silica and largely crystalline hafnia", "design": {"dopant": "Ga", "codopant": "Po", "share": 50}, "added_cations_1e14_per_cm2": {"Ga": 3.63, "Po": 3.63}, "method": "Learned potentials made this structure. NEP89 quenched the two films, and PET-MAD relaxed them, and then, with every mass set to 25 u, melted the middle of the stack at 5000 K, held it at 3200 K for 4.5 ps, cooled it to 1400 K in 9 ps and then to 100 K, and relaxed it. r²SCAN at 500 eV (PAW, Γ point, dipole correction) then relaxed it for up to 12 steps, towards 0.12 eV/Å. Atoms tagged 0 stayed where the potentials put them, and those tagged 2 moved as one body. The undoped stacks' and crystalline oxides' values were calculated beforehand in the DFT code, with the same PAW files. A threshold shift is the vacuum step of a blank, which is the same stack with a layer of HfO₂, less this stack's.", "check_against_measurements": "This method missed its check: for six elements, differences between mean shifts were 0.32 V off, where 0.25 was allowed and predicting no change gives 0.44. That supports a large change's direction, and not its size. The other quantities are unchecked. No measured shift was compared for Ga. No measured shift was compared for Po.", "limits": "There is no silicon channel, gate metal or fixed charge, and the layer was put at the interface by hand. The potentials have no explicit long-range electrostatics. PET-MAD's energies favour large dipoles more than r²SCAN's do, so it probably exaggerates differences between layers. The slab's free faces can set its gap. The melt's height is fixed by an assumed volume for each oxide, which the added thickness mostly repeats.", "note": "This is one small glass. Its step scatters from glass to glass by 0.6 to 1.2 V, depending on the layer, so only the mean of many is a prediction. A state's shares are as the DFT code divides it among the atoms, and another division would give other shares.", "zero_of_the_shifts": "The blank only adds HfO₂ to HfO₂, which should shift nothing, yet its vacuum step lies 0.26 ± 0.05 V from that of the stack with no layer, for an unknown cause. So the zero of these shifts is unsure by about that much, and those from the blank were mostly more negative than the measured ones.", "threshold_shift_of_all_cells_V": {"mean": -0.516, "standard_error": 0.066, "cells": 127, "mean_from_the_stack_with_no_layer": -0.252}, "r2SCAN": {"vacuum_step_hafnia_less_silica_eV": -0.61, "slab_gap_eV": 3.035, "highest_filled_state_shares": {"O": 0.95, "Si": 0.0, "Hf": 0.05, "Po": 0.0, "Ga": 0.0}, "lowest_empty_state_shares": {"O": 0.48, "Si": 0.01, "Hf": 0.06, "Po": 0.43, "Ga": 0.02}, "threshold_shift_V": -1.03, "largest_force_left_eV_per_angstrom": 0.103, "dopants": {"Ga": {"effective_coordination_number": 4.44, "oxygen_bond_angstrom": 1.892, "share_of_its_oxygens_on_Si": 0.28, "share_of_its_oxygens_on_Hf": 0.61}, "Po": {"effective_coordination_number": 4.26, "oxygen_bond_angstrom": 2.144, "share_of_its_oxygens_on_Si": 0.27, "share_of_its_oxygens_on_Hf": 0.8}}, "Si_O_Si_bridges": 42, "oxygens_on_one_Si": 12, "O_O_bonds": 0}, "HSE06_on_that_structure": {"vacuum_step_hafnia_less_silica_eV": -0.675, "slab_gap_eV": 3.989}, "structure_from_the_learned_potentials": {"cell_angstrom": [10.5, 10.5, 29.0], "elements": "O O Si O Si O Si O O O O Si O Si O O Si O O O O O O Si O O O O Si O O O Si Si Si O O Si O O Si O Si O O Si Si O O Si O Si Si O Si Si O O O O O O O O O O O Si O O Si Si O O Hf Hf O O O Hf Hf O O O O Hf Hf O Hf O Hf Hf O O O O O O O Hf Hf O O O O O O O O O Hf Hf O O O Hf Hf O O Hf O Hf O O O O Hf O Hf Hf O Hf Hf O O O O O Hf O Hf O O O Po Po Po Ga O Ga Po O O O O O O Ga O O O O O O O Ga", "tags": "0000110011101101010100000011000010000101101100111010111101000110010010101112212211121221222121112122111121111221121212222122211122211222121212211111111111111111111111", "positions_angstrom": [[2.664, 7.051, 7.525], [5.564, 3.476, 7.996], [6.219, 0.589, 7.026], [2.446, 10.055, 8.936], [0.307, 1.894, 13.462], [4.187, 1.684, 12.386], [6.163, 3.412, 6.496], [1.375, 8.033, 5.492], [0.497, 5.9, 14.013], [7.028, 7.121, 10.299], [2.676, 6.7, 19.094], [8.824, 4.387, 7.314], [3.878, 7.18, 9.841], [5.26, 2.523, 11.535], [7.292, 1.156, 8.138], [2.567, 4.508, 12.896], [5.41, 6.345, 6.002], [7.297, 9.788, 10.276], [6.736, 7.254, 5.693], [0.025, 10.383, 9.914], [0.376, 8.959, 7.743], [8.032, 5.595, 7.994], [9.531, 3.603, 8.554], [0.558, 3.048, 8.576], [3.46, 4.846, 8.574], [6.916, 9.828, 6.292], [0.199, 3.487, 13.11], [6.11, 1.555, 10.568], [0.179, 8.973, 6.145], [4.008, 6.889, 5.308], [3.392, 2.081, 8.596], [5.607, 4.732, 5.678], [0.961, 4.872, 12.812], [7.649, 8.38, 6.484], [3.836, 6.4, 8.452], [9.908, 4.815, 6.173], [5.872, 1.86, 6.029], [10.214, 1.301, 10.596], [5.21, 6.528, 7.601], [1.166, 8.081, 10.208], [6.572, 4.169, 13.972], [7.77, 8.082, 8.094], [6.694, 8.518, 11.126], [9.544, 6.79, 9.699], [9.162, 8.438, 5.846], [3.307, 0.58, 7.974], [8.068, 6.842, 9.057], [10.304, 1.089, 12.167], [4.756, 4.456, 17.867], [0.934, 4.253, 6.068], [0.658, 5.549, 11.35], [4.21, 3.451, 8.86], [7.34, 0.856, 9.783], [5.156, 8.758, 11.555], [0.982, 9.354, 9.174], [3.104, 0.626, 12.998], [0.987, 2.714, 5.446], [4.516, 3.533, 10.476], [1.383, 4.032, 7.597], [1.86, 5.415, 5.434], [4.829, 0.07, 7.722], [0.726, 2.534, 10.118], [7.337, 8.32, 12.642], [2.594, 0.757, 6.519], [7.766, 3.491, 6.514], [7.276, 3.166, 14.978], [0.278, 0.039, 5.639], [2.464, 6.873, 5.905], [2.671, 10.043, 11.888], [0.528, 1.597, 7.828], [0.063, 7.026, 10.937], [1.073, 1.298, 6.298], [1.974, 6.814, 16.405], [0.18, 8.491, 18.01], [8.994, 5.214, 19.428], [2.648, 8.671, 23.271], [1.178, 8.674, 21.878], [7.902, 0.118, 19.551], [9.148, 8.682, 21.67], [2.65, 1.669, 23.27], [3.864, 5.404, 16.216], [7.443, 5.208, 17.826], [0.075, 5.203, 18.099], [1.502, 10.422, 23.692], [5.743, 1.858, 18.208], [2.649, 5.167, 23.268], [0.066, 3.42, 22.155], [2.647, 3.445, 19.603], [7.902, 5.172, 23.255], [3.947, 6.92, 23.641], [5.312, 6.921, 22.165], [9.208, 8.693, 19.547], [3.946, 10.42, 23.646], [5.071, 6.744, 20.078], [3.159, 9.182, 17.94], [2.685, 7.274, 12.269], [9.149, 1.671, 21.673], [10.414, 3.44, 20.031], [1.181, 5.17, 21.872], [5.31, 10.421, 22.168], [4.17, 8.491, 19.455], [4.744, 10.47, 19.963], [2.931, 1.493, 17.799], [5.312, 10.104, 16.323], [3.894, 8.675, 21.685], [7.995, 3.3, 19.356], [10.398, 6.965, 20.024], [5.224, 3.498, 20.094], [7.965, 0.856, 16.723], [6.424, 8.672, 21.872], [5.313, 3.42, 22.165], [1.203, 3.387, 18.183], [9.842, 7.597, 12.249], [6.426, 1.669, 21.878], [1.523, 9.746, 15.765], [0.067, 6.921, 22.154], [3.23, 10.49, 16.543], [9.199, 6.924, 23.623], [6.756, 10.419, 23.69], [7.901, 8.672, 23.257], [9.152, 5.173, 21.67], [8.522, 7.171, 13.775], [1.502, 3.421, 23.692], [9.197, 10.424, 23.634], [3.898, 1.668, 21.684], [10.364, 10.411, 20.084], [4.087, 1.851, 19.448], [3.605, 6.657, 14.514], [7.904, 1.67, 23.261], [0.064, 10.424, 22.158], [3.946, 3.417, 23.641], [6.675, 0.037, 17.985], [9.303, 1.656, 19.551], [6.426, 5.172, 21.871], [6.757, 3.425, 23.686], [1.504, 6.918, 23.686], [7.229, 7.809, 15.348], [9.197, 3.423, 23.626], [6.889, 7.181, 17.479], [3.898, 5.167, 21.685], [3.87, 5.144, 19.588], [1.18, 1.672, 21.876], [6.758, 6.923, 23.685], [5.93, 8.68, 18.534], [1.572, 7.657, 14.59], [5.818, 9.322, 14.431], [4.07, 5.852, 12.683], [1.08, 6.836, 18.165], [5.024, 6.826, 16.952], [8.015, 1.545, 15.044], [9.989, 9.758, 16.474], [9.842, 1.467, 14.685], [5.124, 4.682, 14.611], [2.344, 4.215, 16.793], [6.141, 3.463, 12.532], [7.981, 7.035, 19.362], [10.492, 1.826, 17.931], [3.364, 8.528, 11.053], [8.677, 1.613, 10.247], [8.242, 8.901, 17.591], [7.045, 0.324, 14.007], [9.924, 8.088, 15.161], [1.862, 1.47, 13.658], [3.772, 10.456, 14.356], [7.557, 5.445, 13.647], [6.417, 3.668, 18.419]]}, "structure_after_r2SCAN": {"cell_angstrom": [10.5, 10.5, 29.0], "elements": "O O Si O Si O Si O O O O Si O Si O O Si O O O O O O Si O O O O Si O O O Si Si Si O O Si O O Si O Si O O Si Si O O Si O Si Si O Si Si O O O O O O O O O O O Si O O Si Si O O Hf Hf O O O Hf Hf O O O O Hf Hf O Hf O Hf Hf O O O O O O O Hf Hf O O O O O O O O O Hf Hf O O O Hf Hf O O Hf O Hf O O O O Hf O Hf Hf O Hf Hf O O O O O Hf O Hf O O O Po Po Po Ga O Ga Po O O O O O O Ga O O O O O O O Ga", "tags": "0000110011101101010100000011000010000101101100111010111101000110010010101112212211121221222121112122111121111221121212222122211122211222121212211111111111111111111111", "positions_angstrom": [[2.664, 7.051, 7.525], [5.564, 3.476, 7.996], [6.219, 0.589, 7.026], [2.446, 10.055, 8.936], [0.649, 1.981, 13.39], [4.52, 1.889, 12.492], [6.163, 3.412, 6.496], [1.375, 8.033, 5.492], [0.508, 6.09, 13.854], [7.23, 7.081, 10.322], [3.327, 6.786, 18.811], [8.824, 4.387, 7.314], [3.967, 7.217, 9.816], [5.479, 2.65, 11.464], [7.292, 1.156, 8.138], [2.782, 4.862, 13.027], [5.41, 6.345, 6.002], [7.358, 9.781, 10.25], [6.736, 7.254, 5.693], [0.075, 10.342, 9.962], [0.376, 8.959, 7.743], [8.032, 5.595, 7.994], [9.531, 3.603, 8.554], [0.558, 3.048, 8.576], [3.46, 4.846, 8.574], [6.916, 9.828, 6.292], [0.543, 3.563, 13.042], [6.187, 1.568, 10.513], [0.179, 8.973, 6.145], [4.008, 6.889, 5.308], [3.392, 2.081, 8.596], [5.607, 4.732, 5.678], [1.161, 5.025, 12.785], [7.649, 8.38, 6.484], [3.836, 6.4, 8.452], [9.908, 4.815, 6.173], [5.872, 1.86, 6.029], [10.301, 1.289, 10.608], [5.21, 6.528, 7.601], [1.319, 8.049, 10.075], [6.94, 4.27, 13.729], [7.77, 8.082, 8.094], [6.911, 8.478, 11.138], [9.711, 6.736, 9.532], [9.162, 8.438, 5.846], [3.307, 0.58, 7.974], [8.184, 6.84, 9.021], [10.504, 1.148, 12.174], [5.36, 4.564, 17.505], [0.934, 4.253, 6.068], [0.87, 5.572, 11.257], [4.21, 3.451, 8.86], [7.415, 0.846, 9.766], [5.359, 8.564, 11.606], [1.008, 9.347, 9.153], [3.476, 0.721, 12.92], [0.987, 2.714, 5.446], [4.584, 3.568, 10.45], [1.383, 4.032, 7.597], [1.86, 5.415, 5.434], [4.829, 0.07, 7.722], [0.776, 2.535, 10.1], [7.633, 8.337, 12.602], [2.594, 0.757, 6.519], [7.766, 3.491, 6.514], [7.539, 3.194, 14.74], [0.278, 0.039, 5.639], [2.464, 6.873, 5.905], [3.074, 10.269, 11.676], [0.528, 1.597, 7.828], [0.24, 7.001, 10.764], [1.073, 1.298, 6.298], [2.465, 6.888, 16.2], [0.704, 8.583, 17.671], [9.638, 5.226, 19.096], [3.384, 8.736, 22.916], [1.914, 8.739, 21.522], [8.537, 0.154, 19.344], [9.885, 8.747, 21.315], [3.386, 1.734, 22.915], [4.387, 5.585, 15.937], [8.052, 5.267, 17.505], [0.711, 5.237, 17.808], [2.238, 10.487, 23.336], [6.312, 1.978, 17.872], [3.385, 5.232, 22.913], [0.802, 3.485, 21.8], [3.293, 3.556, 19.282], [8.639, 5.238, 22.9], [4.683, 6.985, 23.286], [6.048, 6.987, 21.81], [9.828, 8.78, 19.237], [4.682, 10.485, 23.291], [5.77, 6.794, 19.719], [3.678, 9.276, 17.714], [2.829, 7.452, 12.182], [9.885, 1.737, 21.318], [11.085, 3.447, 19.666], [1.917, 5.235, 21.517], [6.046, 10.486, 21.812], [4.767, 8.516, 19.151], [5.46, 10.574, 19.55], [3.466, 1.612, 17.532], [5.826, 10.228, 16.183], [4.631, 8.74, 21.33], [8.631, 3.351, 18.998], [11.108, 7.05, 19.676], [5.892, 3.593, 19.739], [8.542, 1.04, 16.68], [7.16, 8.738, 21.516], [6.049, 3.486, 21.81], [1.868, 3.395, 17.845], [10.025, 7.709, 11.99], [7.163, 1.735, 21.523], [2.025, 9.799, 15.531], [0.804, 6.987, 21.798], [3.755, 10.57, 16.323], [9.936, 6.99, 23.268], [7.492, 10.484, 23.334], [8.638, 8.738, 22.902], [9.888, 5.238, 21.315], [9.02, 7.179, 13.651], [2.238, 3.487, 23.336], [9.934, 10.489, 23.278], [4.634, 1.733, 21.329], [11.045, 10.48, 19.709], [4.706, 1.967, 19.137], [4.191, 7.028, 14.302], [8.64, 1.735, 22.906], [0.8, 10.489, 21.803], [4.683, 3.482, 23.286], [7.18, 0.106, 17.887], [9.94, 1.712, 19.202], [7.163, 5.238, 21.516], [7.493, 3.49, 23.331], [2.241, 6.984, 23.331], [7.716, 7.819, 15.202], [9.933, 3.488, 23.271], [7.455, 7.236, 17.265], [4.634, 5.232, 21.329], [4.533, 5.229, 19.26], [1.916, 1.738, 21.521], [7.494, 6.988, 23.329], [6.547, 8.723, 18.319], [1.936, 7.861, 14.512], [6.343, 9.302, 14.357], [4.3, 6.104, 12.509], [1.651, 6.933, 17.992], [5.552, 6.98, 16.739], [8.396, 1.648, 14.968], [10.438, 9.999, 16.29], [10.244, 1.599, 14.667], [5.516, 4.853, 14.327], [2.946, 4.284, 16.46], [6.496, 3.624, 12.267], [8.671, 7.074, 19.052], [11.128, 1.82, 17.561], [3.573, 8.65, 10.974], [8.756, 1.576, 10.267], [8.759, 9.045, 17.313], [7.646, 0.249, 13.999], [10.335, 8.382, 14.881], [2.185, 1.502, 13.557], [4.182, 10.435, 14.17], [7.999, 5.481, 13.455], [7.032, 3.743, 18.051]]}, "run_times": ["melt and quench of 2 cells with the learned potential PET-MAD, 64 runs (166 atoms): 2,006 to 6,921 s each on 4 vCPUs (AMD EPYC, Intel Xeon).", "r²SCAN relaxation, 128 runs (166 atoms): 451 to 1,874 s each on 16 vCPUs (AMD EPYC, Intel Xeon).", "HSE06 single point, 4 runs (166 atoms): 658 to 1,834 s each on 16 vCPUs (AMD EPYC, Intel Xeon)."]}